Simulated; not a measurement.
{"formula": "Sr3WO6", "space_group": "P2_1/c", "property": "band gap", "method": {"name": "HSE06, without phonons or spin–orbit coupling, but for the values that name the coupling", "program": "dft"}, "notes": ["The change that spin–orbit coupling makes to the gap is from HSE06 made self-consistent with it.", "Coordinates of k are in the reciprocal axes of the conventional cell."], "structure": {"cell": {"a": 5.821, "b": 6.07, "c": 10.18, "beta": 124.89}, "sites": [["Sr", "2a", 0, 0, 0], ["Sr", "4e", 0.2314, 0.0519, 0.7454], ["W", "2d", 0.5, 0, 0.5], ["O", "4e", 0.1858, 0.1731, 0.4552], ["O", "4e", 0.2697, 0.7371, 0.4355], ["O", "4e", 0.385, 0.0467, 0.2828]], "relaxed_in": "r²SCAN", "starting_structure": "a calculated one from the Materials Project"}, "values": {"band_gap_eV": 4.55, "gap_type": "indirect", "valence_top_at": "zone-boundary point k = (0, 0.5, 0.5)", "conduction_bottom_at": "Γ", "least_direct_gap_eV": 4.75, "least_direct_gap_at": "Γ", "band_gap_with_spin_orbit_eV": 4.5, "least_direct_gap_with_spin_orbit_eV": 4.7}, "ground_state": {"method": "r²SCAN", "program": "dft", "energy_above_hull_meV_per_atom": 6, "band_gap_eV": 3.51, "band_gap_with_spin_orbit_eV": 3.46, "magnetic_order": "none"}, "notes_on_the_results": {"notes": ["The remaining notes are on the crystal's structure and ground state.", "The crystal lies 6 meV per atom above another structure of this formula, one from the Materials Project in space group P1."], "on_the_method": {"known_error": "In our tests on 35 oxides of early transition metals to which it gave over 4 eV, HSE06's gap was always wider than the measured one, mostly an edge of absorption, by 1.0 eV on average."}}, "run_times": {"this_property": ["HSE06 single point with band energies, 2 runs (20 atoms): 20 s (18 k-points, bands at 1 k-point) and 28 s (24 k-points, bands at 5 k-points) on 16 vCPUs (AMD EPYC).", "HSE06+SOC single point with band energies (20 atoms, 18 k-points, bands at 1 k-point): 65 s on 32 vCPUs (AMD EPYC).", "Together these used 47 vCPU-minutes."]}}